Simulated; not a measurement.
{"formula": "In2Ga9Al", "space_group": "P4/mmm", "property": "relaxed structure and formation energy", "method": {"name": "r²SCAN", "program": "dft", "known_error": "On alloys and other crystals with few anions or none in our tests, it missed measured formation enthalpies by 0.05 eV per atom and volumes by 1.5% on average. Its competing phases and elements may have used any of our builds. Put on one zero, their energies agreed within 0.13 meV per atom in nine of ten, but about one magnetic run in fifty ended in another state."}, "notes": ["The hull is built from a list of measured and predicted phases of these elements, in the same method. Most of those were relaxed by a learned potential and then loosely by DFT, which in a few left the potential's cell as it was.", "The states at the Fermi level are averaged over about 0.1 eV.", "A label such as Ga1 counts that element's sites, in the structure's order.", "The formation energy is relative to tetragonal In, α-Ga and fcc Al.", "Our list of phases has no other structure of this formula, so none was compared."], "caution": "Some of these results are doubtful; see the notes after them.", "values": {"formation_energy_eV_per_atom": 0.112, "energy_above_hull_meV_per_atom": 112, "cohesive_energy_eV_per_atom": 2.72, "band_gap_eV": 0.0, "states_at_fermi_level_per_eV_per_atom": 0.41, "unenhanced_sommerfeld_coefficient_mJ_per_K2_per_mol_of_atoms": 0.97, "density_g_per_cm3": 6.27, "volume_Å3_per_atom": 19.52, "magnetic_order": "none", "dimensions_of_bonding": 3, "is_polar": false, "nearest_neighbours_Å": {"Ga–Al": 2.72, "Ga–Ga": 2.72, "In–Ga": 3.0}, "neighbours": {"In": "8 Ga (4 at 3.00 and 4 at 3.05 Å)", "Ga1": "4 Al at 2.72 Å and 8 Ga at 2.94 Å [cuboctahedron]", "Ga2": "4 Ga at 2.72 Å and 4 In at 3.05 Å", "Ga3": "4 Ga at 2.81 Å and 4 In at 3.00 Å", "Ga4": "8 Ga (4 at 2.72, 2 at 2.81 and 2 at 2.94 Å) and 2 Al at 2.94 Å", "Al": "12 Ga (4 at 2.72 and 8 at 2.94 Å) [cuboctahedron]"}, "shortest_distances_of_other_pairs_Å": {"In–In": 3.85, "Al–Al": 3.85}, "lowest_mixture_of_other_formulas": [{"formula": "Ga", "share_of_atoms": 0.75}, {"formula": "In", "share_of_atoms": 0.167}, {"formula": "Al", "share_of_atoms": 0.083}], "energy_above_that_mixture_meV_per_atom": 112}, "structure": {"cell": {"a": 3.852, "c": 15.787}, "sites": [["In", "2g", 0, 0, 0.3505], ["Ga", "1c", 0.5, 0.5, 0], ["Ga", "2e", 0, 0.5, 0.5], ["Ga", "2h", 0.5, 0.5, 0.2706], ["Ga", "4i", 0, 0.5, 0.1408], ["Al", "1a", 0, 0, 0]], "relaxed_in": "r²SCAN", "before_relaxation": {"source": "a calculated one from the Alexandria database", "space_group": "P4/mmm", "cell": {"a": 4.261, "c": 13.044}, "sites": [["In", "2g", 0, 0, 0.3277], ["Ga", "1c", 0.5, 0.5, 0], ["Ga", "2e", 0, 0.5, 0.5], ["Ga", "2h", 0.5, 0.5, 0.3238], ["Ga", "4i", 0, 0.5, 0.151], ["Al", "1a", 0, 0, 0]]}}, "notes_on_the_results": {"notes": ["DFT reaches this structure both by itself and after a learned potential has taken the relaxation's first steps. No distortion of lower symmetry was looked for, except any that an order of spins or orbitals brings, so the crystal may be unstable against one.", "The crystal's relaxation moved far from the starting structure.", "No moments survive from a start with parallel spins."]}, "run_times": {"relaxation_and_ground_state": ["The learned potential PET-MAD, first guess at the structure, which DFT may not use (12 atoms): 17 s on 4 vCPUs (AMD EPYC).", "r²SCAN single point, 6 runs (12 atoms): from 8 s (128 k-points, light settings) to 16 s (243 k-points, spin-polarised, light settings) on 4 vCPUs (AMD EPYC), summing to 77 s.", "r²SCAN relaxation, 5 runs (12 atoms): from 12 s (243 k-points, 4 steps) to 44 s (384 k-points, 23 steps) on 16 vCPUs (AMD EPYC), summing to 98 s.", "r²SCAN relaxation (12 atoms, 64 k-points, 5 steps): 13 s on 4 vCPUs (AMD EPYC).", "r²SCAN single point with band energies (12 atoms, 196 k-points, bands at 111 k-points): 13 s on 16 vCPUs (AMD EPYC).", "Together these used 37 vCPU-minutes."]}}